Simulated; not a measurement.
{"formula": "Gd2H2IBr3", "space_group": "P3m1", "property": "Mössbauer parameters", "of": {"nucleus": "155Gd"}, "method": {"name": "r²SCAN+rVV10", "program": "dft", "known_error": "In our tests its isomer shifts missed 17 measured ones by 0.02 mm/s on average, of a range of 0.7."}, "notes": ["The parameters are for atoms at rest. Velocities are for the γ ray of 86.5 keV. The coupling is eQVzz, for the ground level's tabulated quadrupole moment Q of +1270 mb (Stone, IAEA, INDC(NDS)-0833, 2021). A site's number counts its element's sites in the structure's order.", "The isomer shift is against a source in SmPd₃, from the density at the nucleus by a straight line that is fitted to the measured shifts of 17 sites. Thirteen of those sites are in closely related silicides, and none is in an oxide. In our tests on three metals, Vzz was 0.4 to 1.6 times the measured one.", "Spin–orbit coupling is left out, which can move the gradients at and beside Gd and I. In our tests it moved some heavy elements' by next to nothing, and Bi's in Bi₂Se₃ by over half.", "The gradients are those of the magnetic state, whose order, uneven filling of the orbitals or slight distortion can give a site a gradient or an asymmetry that the structure's symmetry forbids.", "The remaining notes are on the crystal's structure and ground state.", "The gap of a halide in r²SCAN+rVV10 is typically 25 to 35% too narrow, by our tests.", "With spin–orbit coupling a gap in r²SCAN+rVV10 is usually too narrow, so it needn't be nearer the real one than the gap without.", "r²SCAN+rVV10 can choose the wrong magnetic order, or give one to a crystal that really has none."], "values": {"sites": {"Gd1": {"isomer_shift_mm_per_s": 0.61, "quadrupole_coupling_mm_per_s": 3.55, "Vzz_1e21_V_per_m2": 8.07, "asymmetry": 0.01, "Vzz_axis": "along c"}, "Gd2": {"isomer_shift_mm_per_s": 0.62, "quadrupole_coupling_mm_per_s": 4.26, "Vzz_1e21_V_per_m2": 9.68, "asymmetry": 0.01, "Vzz_axis": "along c"}}, "mean_isomer_shift_mm_per_s": 0.62}, "structure": {"cell": {"a": 3.906, "c": 14.34}, "sites": [["Gd", "1a", 0, 0, 0], ["Gd", "1a", 0, 0, 0.4834], ["H", "1b", "1/3", "2/3", 0.4836], ["H", "1c", "2/3", "1/3", 0.9974], ["I", "1b", "1/3", "2/3", 0.8489], ["Br", "1b", "1/3", "2/3", 0.1322], ["Br", "1c", "2/3", "1/3", 0.3508], ["Br", "1c", "2/3", "1/3", 0.6164]], "relaxed_in": "r²SCAN+rVV10", "starting_structure": "a calculated one from the Open Quantum Materials Database"}, "ground_state": {"method": "r²SCAN+rVV10", "program": "dft", "energy_above_hull_meV_per_atom": 4, "magnetic_order": "antiferromagnetic"}, "notes_on_the_results": {"notes": ["No hyperfine field is given, since in our tests at Eu and Gd its contact part was 3 to 8 times the whole measured field."]}, "run_times": {"this_property": ["r²SCAN+rVV10 single point with electric field gradients (16 atoms, 144 k-points, spin-polarised): 75 s on 16 vCPUs (Intel Xeon)."]}}